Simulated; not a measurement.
{"film": "amorphous In–Ga–Zn oxide (In:Ga:Zn = 2:2:1)", "defect": "one added H", "method": "Plane-wave PAW DFT in VASP 6.6.1, with the potentials In_d, Ga_d_GW, Zn, O and H, at 450 eV, in a periodic amorphous cell of about 72 metal atoms, made self-consistent at the one k-point (¼, ¼, ¼). Each run begins with a rough one in PBEsol, which in a charged cell gives a BRMIX warning, as it starts from neutral atoms. Every run is a single point at a structure that r²SCAN relaxed in our DFT code, in a cell that a learned potential had quenched. A defect's structure is a minimum from a search about one site. It needn't be the lowest there, nor its charge the stable one. The cell has one defect for about 100 O, and a uniform background cancels any charge. Its O are matched to the perfect film's by the least movement, which also names any vacant site, and a distance from the defect is from the nearest of that site and its H. r²SCAN and LAK are meta-GGAs, and HSE06 is a screened hybrid. A quadrupole coupling, as NMR sees it, is C_Q = eQV_zz/h, where V_zz is the largest principal value in size of the electric field gradient at the nucleus, with the atoms at rest and no spin. η is that tensor's asymmetry, from 0 to 1, and near 1 the sign of C_Q means little. Q is 2.85783 for ²H, −25.58 for ¹⁷O, 772 for ¹¹⁵In, 107 for ⁷¹Ga and 122 for ⁶⁷Zn, in mb (Pyykkö, Mol. Phys. 116, 1328, 2018), the last good to 8%. The cores are frozen, so their polarisation is left out. The atoms described are any H, any hydroxyl's O, the nearest metal to any H on metal and, where electrons are trapped, the nearby metal or pair of metals whose spheres gain most s electrons in r²SCAN. Beside an H, those must also match the metals that hold the electrons in our DFT code. If that leaves no O or no metal, the most changed one is added, which is that within 4 Å whose 1s level the defect moves most, up or down. In, Ga and Zn count as bonded to O within 2.65, 2.35 and 2.5 Å, and to H within 2.45, 2.2 and 2.25, and H to O within 1.3.", "film's_making": "The film is modelled by 8 cubic, periodic and stoichiometric cells of 168 atoms, with no surface and no hydrogen of their own. A learned potential cooled each from a melt, at 10 K/ps from 1,900 to 700 K, at no pressure. r²SCAN relaxed the cells to zero pressure, though a cube keeps a shear stress of about 1 GPa, and aged them: it put a vacancy (neutral, and +2) or a proton at each O, or a hydride beside each metal atom, relaxed, undid that and relaxed again, and kept any form that was over 0.04 eV lower with no O–O or metal–metal bond. A wider search can still find lower ones. A sputtered or ALD film isn't made so, and its structure may differ.", "known_errors": "Against PySCF's r²SCAN with all electrons in 11 small molecules, the gradients at In, Ga and Zn were on average 10 to 12% too small with the usual potentials, and 2 to 4% with semicore ones, which free the next s and p shells. With either they were about 4% too small at O, and 3% too large at H. In four cells of amorphous InGaZnO₄, semicore potentials raised In's by 10%, Ga's by 9% and Zn's by 4%. No value here is corrected for that. In five defects' cells with the usual potentials, a cutoff of 600 eV or four k-points moved an element's in r²SCAN by under 1% on average. No larger cell was tried, and no second code has repeated a film.", "lab_check": "Against seven measured couplings of Zn, Ga and O in crystalline oxides and hydroxides, r²SCAN's median miss was 20%, which misses our bar of 15%, LAK's 20% and HSE06's 18%. r²SCAN's were 20 to 26% too small at three Ga, 43% at the one Zn, and up to 17% too large at three O. With semicore potentials, which we tried afterwards, its median miss was 18%. We found none at In or H, or in a film.", "series": "Quadrupole couplings: added H atoms in amorphous In–Ga–Zn oxide (In:Ga:Zn = 2:2:1)", "cell": {"name": "cell 6, site 84", "atoms_with_no_defect": "In28 Ga28 Zn14 O98", "side_Å": 13.03, "film's_density_g/cm³": 5.88}, "charge": "+1", "hydrogen_is": "a hydroxyl", "atoms_within_4_Å_of_the_defect_or_described_below,_by_their_numbers_in_this_cell,_xyz_in_Å": "H 168: 0.00 0.00 0.00; O 72: 0.47 -0.51 0.70; O 129: -0.41 0.56 -1.54; Ga 34: -0.75 -1.49 1.65; Ga 32: 0.87 -0.66 -2.23; Zn 59: 0.56 2.25 -1.19; In 16: 2.16 0.56 1.57; O 75: 2.10 1.76 -0.06; O 161: -2.21 -1.80 0.60; O 97: 0.23 -2.35 -1.82; Zn 64: -1.56 -2.55 -1.08; O 138: 2.60 -0.59 -1.78; O 84: -1.38 -0.53 3.07; In 18: -1.82 0.35 -3.03; O 162: -0.05 2.51 2.71; Ga 46: 3.14 1.27 -1.54; O 77: 1.33 0.22 3.48; O 165: 0.14 -2.77 2.64; O 158: 3.63 -0.85 0.95; O 155: -3.40 0.91 1.57; Ga 42: -0.49 1.00 3.70; O 71: 1.76 1.96 -2.86; O 118: -0.10 3.93 -0.66; Ga 54: -3.66 -0.89 1.33", "nuclei": [{"nucleus": "²H of atom 168", "is": "a hydroxyl's H", "neighbours_(and_how_many_O_each_metal_has)": "nearest O at 0.986 and 1.69 Å; its O has Ga at 1.83 Å (4 O), In at 2.18 Å (5 O)", "C_Q_MHz": {"r²SCAN": 0.224, "LAK": 0.222, "HSE06": 0.224}, "η": {"r²SCAN": 0.08, "LAK": 0.08, "HSE06": 0.08}}, {"nucleus": "¹⁷O of atom 72", "is": "a hydroxyl's O", "neighbours_(and_how_many_O_each_metal_has)": "Ga at 1.83 Å (4 O), In at 2.18 Å (5 O); H at 0.986 Å", "from_the_defect_Å": 0.99, "in_the_perfect_film": "Ga at 1.80 Å (4 O), Ga at 1.88 Å (4 O), In at 2.14 Å (5 O)", "moved_from_there_Å": 0.39, "in_the_perfect_film_in_r²SCAN": {"C_Q_MHz": 5.22, "η": 0.37}, "C_Q_MHz": {"r²SCAN": 6.05, "LAK": 5.85, "HSE06": 6.23}, "η": {"r²SCAN": 0.77, "LAK": 0.88, "HSE06": 0.74}}, {"nucleus": "¹¹⁵In of atom 18", "is": "the most changed metal within 4 Å", "neighbours": "O at 2.02, 2.06, 2.15, 2.22 and 2.53 Å; nearest metal Ga at 2.98 Å", "from_the_defect_Å": 3.55, "in_the_perfect_film": "O at 2.05, 2.05, 2.17, 2.22 and 2.25 Å; nearest metal Ga at 3.21 Å", "moved_from_there_Å": 0.28, "in_the_perfect_film_in_r²SCAN": {"C_Q_MHz": 401, "η": 0.77}, "C_Q_MHz": {"r²SCAN": -373, "LAK": -370, "HSE06": -396}, "η": {"r²SCAN": 0.89, "LAK": 0.87, "HSE06": 0.9}}], "other_atoms_within_4_Å": {"columns": "the atom (and its neighbours), its distance from the defect in Å, C_Q in MHz in the perfect film in r²SCAN, the same here in r²SCAN, LAK and HSE06, and η here in r²SCAN", "rows": ["O 129 (InGaZn) 1.69 5.22 4.24 4.00 4.39 0.40", "Ga 34 (4 O) 2.35 15.0 9.7 9.6 10.1 0.85", "Ga 32 (4 O) 2.48 -16.7 -20.0 -20.1 -20.9 0.59", "Zn 59 (4 O) 2.61 -22.2 -22.0 -22.1 -22.9 0.84", "In 16 (5 O) 2.73 -232 -268 -265 -286 0.80", "O 75 (InGaZn) 2.74 5.17 5.43 5.15 5.59 0.65", "O 161 (Ga2Zn) 2.91 5.78 5.89 5.43 6.11 0.49", "O 97 (Ga2Zn) 2.98 5.65 5.91 5.50 6.09 0.24", "Zn 64 (4 O) 3.17 13.4 15.3 15.5 15.6 0.17", "O 138 (Ga2Zn) 3.20 4.90 4.93 4.58 5.14 0.18", "O 84 (InGa2) 3.40 -2.48 -2.52 -2.39 -2.60 0.83", "O 162 (In2Ga) 3.69 2.84 2.84 2.52 3.05 0.79", "Ga 46 (5 O) 3.71 13.7 16.6 16.6 17.1 0.58", "O 77 (In2Ga) 3.73 3.45 3.46 3.19 3.66 0.58", "O 165 (InGa2) 3.83 3.54 3.94 3.68 4.11 0.30", "O 158 (In2GaZn) 3.84 -2.84 -2.77 -2.60 -2.93 0.86", "O 155 (In2Ga) 3.85 3.83 3.64 3.33 3.84 0.67", "Ga 42 (5 O) 3.87 -20.3 -20.3 -20.4 -21.1 0.53", "O 71 (Ga2Zn2) 3.89 -3.30 -3.17 -3.04 -3.31 0.67", "O 118 (GaZn2) 3.99 5.04 5.17 4.74 5.36 0.14", "Ga 54 (4 O) 4.00 -12.8 -11.0 -10.9 -11.4 0.54"]}, "run_times": ["r²SCAN ground state, with core levels and field gradients, in VASP, 2 runs (168 to 169 atoms): 786 to 792 s each on 16 vCPUs (Intel Xeon).", "LAK ground state, with core levels and field gradients, in VASP (169 atoms): 880 s on 16 vCPUs (Intel Xeon).", "HSE06 ground state, with core levels and field gradients, in VASP (169 atoms): 4,378 s on 16 vCPUs (AMD EPYC)."]}